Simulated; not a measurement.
{"formula": "PbSe", "space_group": "Fm-3m", "property": "a dopant's or impurity's charge states, levels and formation energy", "of": {"defect": "interstitial Ta"}, "series": ["Guests between the atoms in PbSe (Fm-3m)", "Ta between the atoms in different crystals"], "results": {"r²SCAN+rVV10": {"method": {"name": "r²SCAN+rVV10 supercell at one k-point, searched from several starting structures in PBEsol, corrected for its size, and set against HSE06's band edges, with the energies of the states that are stable or nearly so from a larger supercell of 128 atoms at four k-points", "program": "VASP 6.6.1 for the supercells and the alignment of the band edges, and our DFT code for the host's permittivities, gap in HSE06 and competing phases, with our own scripts for the search, the relaxations and the size correction", "known_error": "As it's run here, against 10 measured levels of interstitials (all in Si or Ge), this method was 0.08 eV off on average, or 7% of the gap (18% at worst), where guessing mid-gap is 27% off. Any that it didn't find in the gap (2) count as at its edge. That passed our mark. As it's run here, against 33 measured levels of 4d and 5d metals on a site (21 in Si or Ge), this method was 0.18 eV off on average, or 14% of the gap (35% at worst), and mostly too high, where guessing mid-gap is 26% off. Any that it didn't find in the gap (5) count as at its edge. That passed our mark. For impurities of all sorts it missed our pass mark in Ge, since it lacked over a fifth of the levels and it often mistook the change from one guest to another: 29 levels were 24% of the gap off on average, and mostly too high. The tests of the method as it's run here weren't blind: the calculation, and our rules for which values count, were refined after results on those cases had been seen, though nothing was fitted to them. Formation energies were checked only for 8 interstitial 3d metals in Si, and were 0.43 eV (16%) from measured ones on average, and mostly too low.", "formation_energies": "They are VASP's, all lowered by 0.04 eV, which is our DFT code's difference from it on single points at a charge of +5, each with its own elements. That is because VASP's PAW files here are lighter."}, "values": {"host_band_gap_in_HSE06_eV": 0.72, "stable_charges": [5, 4, 3], "further_charges_may_be_stable": true, "transition_levels": [{"charges": "+5/+4", "above_valence_band_eV": 0.69, "below_conduction_band_eV": 0.03}, {"charges": "+4/+3", "above_valence_band_eV": null, "below_conduction_band_eV": null}], "formation_energy_with_fermi_level_at_valence_band_top_eV": {"+5": 0.22, "+4": 0.92, "+3": null}, "formation_energy_with_fermi_level_in_mid_gap_eV": 2.02, "growth_for_these_energies": {"favours_the_defect": "most", "chemical_potentials_from_elements_at_0_K_eV": {"Ta": -0.4}, "in_equilibrium_with": ["elemental Pb", "solid PbTaSe₂ from the Materials Project"]}, "unpaired_electrons": {"+5": 0, "+4": 1}}, "bader_charges": {"method": "Bader's partition of r²SCAN+rVV10's density in our DFT code, on VASP's structures and spins, in units of e. They are usually much smaller than formal charges.", "by_the_cell's_charge": {"+5": {"guest": 1.77, "nearest_neighbours": [{"element": "Se", "count": 4, "mean_charge": -0.85, "in_the_perfect_crystal": -0.96}]}, "+4": {"guest": 1.65, "nearest_neighbours": [{"element": "Se", "count": 4, "mean_charge": -0.89, "in_the_perfect_crystal": -0.96}]}}}, "second_code": {"method": "Our DFT code repeated the stable states in r²SCAN+rVV10 as single points on VASP's structures and spins, with its own PAW files and its own energies of the elements. It then searched each for a lower electronic state, with the spin free and the atoms held. The structures, the band edges, any change in a larger supercell and any hydrogen-like estimate are taken from the first calculation, so those aren't checked.", "levels_above_valence_band": {"(+5/+4)": {"VASP_eV": 0.69, "dft_eV": 0.68, "difference_as_percent_of_the_gap": -1.8}}, "formation_energy_from_the_elements_in_mid_gap": {"VASP_eV": 1.66, "dft_eV": 1.62, "difference_as_percent": -2.2}, "search_by_charge": {"+5": "It found no state more than 0.05 eV lower.", "+4": "It found no state more than 0.05 eV lower."}}}, "HSE06": {"method": {"name": "HSE06 supercell at one k-point, with the atoms relaxed from where r²SCAN+rVV10 left them after a search in PBEsol, and corrected for its size, with r²SCAN+rVV10's changes of energy in a larger supercell of 128 atoms at four k-points", "program": "Our DFT code, after the semilocal runs in VASP 6.6.1, with our own scripts for the search, the relaxations and the size correction", "known_error": "As it's run here, against 9 measured levels of interstitials (all in Si or Ge), this method was 0.13 eV off on average, or 12% of the gap (28% at worst), where guessing mid-gap is 26% off. Any that it didn't find in the gap (2) count as at its edge. That missed our pass mark, since it lacked over a fifth of the levels. It gave no value for 1 more. As it's run here, against 33 measured levels of 4d and 5d metals on a site (21 in Si or Ge), this method was 0.12 eV off on average, or 10% of the gap (32% at worst), and mostly too high, where guessing mid-gap is 26% off. Any that it didn't find in the gap (6) count as at its edge. That passed our mark. For impurities of all sorts it missed our pass mark in Ge, since it lacked over a fifth of the levels and it often mistook the change from one guest to another: 30 levels were 24% of the gap off on average, and mostly too high. The tests of the method as it's run here weren't blind: the calculation, and our rules for which values count, were refined after results on those cases had been seen, though nothing was fitted to them."}, "values": {"host_band_gap_eV": 0.72, "stable_charges": null, "transition_levels": [{"charges": "+5/+4", "above_valence_band_eV": 0.54, "below_conduction_band_eV": 0.18}, {"charges": "+4/+3", "above_valence_band_eV": null, "below_conduction_band_eV": null}, {"charges": "+3/+2", "above_valence_band_eV": null, "below_conduction_band_eV": null}, {"charges": "+2/+1", "above_valence_band_eV": null, "below_conduction_band_eV": null}, {"charges": "+1/0", "above_valence_band_eV": null, "below_conduction_band_eV": null}]}}, "DD-RSH-CAM": {"method": {"name": "DD-RSH-CAM supercell at one k-point, with the atoms relaxed from where r²SCAN+rVV10 left them after a search in PBEsol, and corrected for its size, with r²SCAN+rVV10's changes of energy in a larger supercell of 128 atoms at four k-points", "program": "Our DFT code, after the semilocal runs in VASP 6.6.1, with our own scripts for the search, the relaxations and the size correction", "known_error": "As it's run here, against 9 measured levels of interstitials (all in Si or Ge), this method was 0.23 eV off on average, or 20% of the gap (54% at worst), and mostly too high, where guessing mid-gap is 26% off. Any that it didn't find in the gap (2) count as at its edge. That missed our pass mark, since it lacked over a fifth of the levels. It gave no value for 1 more. As it's run here, against 31 measured levels of 4d and 5d metals on a site (21 in Si or Ge), this method was 0.17 eV off on average, or 13% of the gap (32% at worst), and mostly too high, where guessing mid-gap is 25% off. Any that it didn't find in the gap (6) count as at its edge. That passed our mark. It gave no value for 2 more. For impurities of all sorts it missed our pass mark in Ge, since it lacked over a fifth of the levels and it often mistook the change from one guest to another: 30 levels were 23% of the gap off on average, and mostly too high. The tests of the method as it's run here weren't blind: the calculation, and our rules for which values count, were refined after results on those cases had been seen, though nothing was fitted to them."}, "values": {"host_band_gap_eV": 0.54, "stable_charges": null, "transition_levels": [{"charges": "+5/+4", "above_valence_band_eV": 0.5, "below_conduction_band_eV": 0.03, "doubt": "One of its states may have a widely spread carrier, so it is less sure"}, {"charges": "+4/+3", "above_valence_band_eV": null, "below_conduction_band_eV": null}, {"charges": "+3/+2", "above_valence_band_eV": null, "below_conduction_band_eV": null}, {"charges": "+2/+1", "above_valence_band_eV": null, "below_conduction_band_eV": null}, {"charges": "+1/0", "above_valence_band_eV": null, "below_conduction_band_eV": null}]}}}, "formation_energy_from_the_elements_in_mid_gap": {"about": "The guest comes from its element at 0 K, and any atom that it replaces returns to its own, so no compound limits their chemical potentials. The Fermi level is in the middle of HSE06's gap, and each method has its own lowest charge there. The elements have r²SCAN's structures and magnetic orders in each method, but for weak moments and moves worth under 0.05 eV, and any change that r²SCAN found in a larger supercell is added in each. Unless it's noted otherwise, the r²SCAN and rev-vdW-DF2 values are VASP's, shifted by our DFT code's difference from it on single points in r²SCAN. The HSE06 value comes from the same code and supercells as its levels, with no dispersion forces. The rev-vdW-DF2 value comes from single points in VASP on r²SCAN's structures and spins, at each charge within 0.5 eV of the lowest in r²SCAN. HSE06's and rev-vdW-DF2's formation energies haven't been checked against measurements.", "r²SCAN+rVV10": {"program": "VASP, shifted towards our DFT code", "charge": 5, "energy_eV": 1.62}, "HSE06": {"no_value": "It isn't settled in this method."}, "rev-vdW-DF2": {"program": "VASP, shifted towards our DFT code", "charge": 5, "energy_eV": 1.83}, "agreement": {"on_the_sign": "they agree", "spread_eV": 0.21, "spread_as_percent_of_the_mean_size": 12}}, "explaining_quantities": {"about": "These are for the first supercell, and the charges that came out stable, except those whose energy is only an estimate. Each functional relaxes from the last one's structure, and stops once it's predicted to gain under 8 meV more (16 in r²SCAN, after its first step), so distances may be a few hundredths of an Å off its own minimum, or still the last one's. One k-point can split bonds that should be equal, by as much as 6% for a soft centre in a narrow gap, and so a splitting of that size doesn't show a real distortion. A guest's move off its site may be false too. Orbitals are Kohn–Sham ones at the supercell's one k-point, which misses the band edges, and count from that functional's own valence-band top with no correction for the cell's charge, so they aren't transition levels. The nearest atoms needn't all be bonded.", "host_band_edges_on_r²SCAN+rVV10's_structure_with_the_mean_potentials_aligned": {"r²SCAN+rVV10": {"valence_band_top_eV": 0.0, "conduction_band_bottom_eV": 0.57}, "HSE06": {"valence_band_top_eV": -0.12, "conduction_band_bottom_eV": 0.6}}, "host_static_permittivity_in_r²SCAN_principal_values": [215.4, 215.4, 215.4], "r²SCAN+rVV10": {"moments_and_shares": "within VASP's atomic spheres", "by_charge": {"+5": {"nearest_atoms_Å": {"Se": [2.44, 2.44, 2.45, 2.45]}, "largest_move_of_a_host_atom_Å": 0.58, "the_cell's_moment_μB": 0, "highest_filled_orbital": {"eV": -0.44, "percent_on_the_guest": 1}, "lowest_empty_orbital": {"eV": 0.7, "percent_on_the_guest": 16}}, "+4": {"nearest_atoms_Å": {"Se": [2.46, 2.47, 2.47, 2.47]}, "largest_move_of_a_host_atom_Å": 0.57, "the_cell's_moment_μB": 1, "moment_on_the_guest_μB": 0.3, "highest_filled_orbital": {"eV": 0.59, "percent_on_the_guest": 37}, "lowest_empty_orbital": {"eV": 0.73, "percent_on_the_guest": 8}}}}, "HSE06": {"moments_and_shares": "Hirshfeld's and Voronoi's, in our DFT code", "by_charge": {"+5": {"is_settled": false, "nearest_atoms_Å": {"Se": [2.43, 2.43, 2.45, 2.45]}, "largest_move_of_a_host_atom_Å": 0.57, "the_cell's_moment_μB": 0, "highest_filled_orbital": {"eV": -0.48, "percent_on_the_guest": 1}, "lowest_empty_orbital": {"eV": 0.9, "percent_on_the_guest": 6}}, "+4": {"is_settled": false, "nearest_atoms_Å": {"Se": [2.49, 2.49, 2.5, 2.51]}, "largest_move_of_a_host_atom_Å": 0.53, "the_cell's_moment_μB": 1, "moment_on_the_guest_μB": 0.66, "highest_filled_orbital": {"eV": 0.34, "percent_on_the_guest": 44}, "lowest_empty_orbital": {"eV": 0.95, "percent_on_the_guest": 6}}}}, "DD-RSH-CAM": {"moments_and_shares": "Hirshfeld's and Voronoi's, in our DFT code", "by_charge": {"+5": {"is_settled": false, "nearest_atoms_Å": {"Se": [2.44, 2.44, 2.46, 2.46]}, "largest_move_of_a_host_atom_Å": 0.56, "the_cell's_moment_μB": 0, "highest_filled_orbital": {"eV": -0.51, "percent_on_the_guest": 1}, "lowest_empty_orbital": {"eV": 0.72, "percent_on_the_guest": 6}}, "+4": {"is_settled": false, "nearest_atoms_Å": {"Se": [2.45, 2.46, 2.46, 2.47]}, "largest_move_of_a_host_atom_Å": 0.57, "the_cell's_moment_μB": 1, "moment_on_the_guest_μB": 0.15, "highest_filled_orbital": {"eV": 0.47, "percent_on_the_guest": 10}, "lowest_empty_orbital": {"eV": 0.76, "percent_on_the_guest": 5}}}}}, "structure": {"host": {"relaxed_in": "r²SCAN+rVV10", "relaxed_by": "our DFT code", "cell": {"a": 6.141}, "sites": [["Pb", "4a", 0, 0, 0], ["Se", "4b", 0.5, 0.5, 0.5]], "starting_structure": "a measured one from the Crystallography Open Database"}, "defect_in_r²SCAN+rVV10": {"supercell_vectors_Å": [[9.211, 0.0, -9.211], [0.0, 9.211, -9.211], [9.211, 9.211, 0.0]], "the_16_nearest_atoms_from_the_guest_by_charge_Å": {"+5": [["Se", -1.43, -1.35, -1.44], ["Se", 1.43, -1.35, 1.44], ["Se", 1.41, 1.43, -1.41], ["Se", -1.41, 1.43, 1.41], ["Pb", 1.83, -1.88, -1.84], ["Pb", -1.84, -1.88, 1.83], ["Pb", 1.87, 1.88, 1.86], ["Pb", -1.86, 1.88, -1.87], ["Se", 4.64, -1.51, -1.53], ["Se", 1.53, -1.51, -4.64], ["Se", -1.53, -1.52, 4.64], ["Se", -4.64, -1.51, 1.53], ["Pb", -1.54, 4.64, 1.53], ["Pb", 1.54, 4.64, -1.54], ["Pb", -1.56, 1.56, 4.65], ["Pb", 4.65, 1.56, -1.56]], "+4": [["Se", 1.43, -1.38, 1.45], ["Se", -1.46, -1.37, -1.45], ["Se", 1.44, 1.39, -1.45], ["Se", -1.45, 1.39, 1.44], ["Pb", 1.84, 1.84, 1.85], ["Pb", 1.81, -1.9, -1.83], ["Pb", -1.86, 1.84, -1.85], ["Pb", -1.84, -1.89, 1.82], ["Pb", 1.52, 4.58, -1.54], ["Pb", -1.55, 4.58, 1.53], ["Pb", 4.62, 1.51, -1.56], ["Pb", -1.56, 1.51, 4.62], ["Pb", 1.54, 1.51, -4.63], ["Pb", -4.63, 1.51, 1.55], ["Se", 4.63, -1.57, -1.54], ["Se", 1.52, -1.57, -4.65]]}}}, "notes": {"on all the methods": ["Charges from +5 to +1 were calculated, in a supercell of 54 atoms whose images lie 13.0 Å apart. There, at one mean-value k-point, away from Γ, VASP relaxed 86 defect structures with PBEsol, and then, with r²SCAN+rVV10, the best at each charge that the defect held. A relaxation stops, often at its first step in the second functional, once it is predicted to gain under 4 meV more in the first or 8 meV in the second (16 after its first step), and that gain is counted. One that runs out of steps may have up to 50 meV left. The size correction (after Kumagai and Oba) uses a static permittivity of over 200. Of the structures in PBEsol, 72 began from random places, at charges of +5, +4, +3 and +2. An earlier best structure at each such charge was also relaxed further in PBEsol, towards a tolerance of 0.2 meV. Where PBEsol left other forms near the best there, the lowest few were relaxed in r²SCAN+rVV10 too. That stage found no clearly lower state that is counted. Since the first supercell's size can decide between close structures, one more of them, at a charge of +3, was relaxed in r²SCAN+rVV10 in a larger one too. No clearly lower state came of that.", "Only its likeliest places and some random ones were calculated, so a lower one may have been missed.", "A guest that takes a host atom's site, and leaves that atom between the others, can count as this defect too, but the search often misses such forms. The values aren't compared with those of the two as separate defects, which may cost less.", "Only the nearest neighbours are listed, so longer bonds may be left out.", "Every value leaves out spin–orbit coupling, which in r²SCAN+rVV10 narrows the host's gap by 0.54 eV (95%). It is strong in the 5d shell of Ta, so any level or spin that involves that shell is less sure.", "The host was relaxed with its symmetry kept. On a coarser k-mesh that both codes took, VASP's gap with the supercell's PAW files differs from our DFT code's in HSE06 by +0.020 eV (+2.7%), and in DD-RSH-CAM by +0.061 eV (+11.4%). The conduction-band bottom is set by our DFT code's gap, so depths below it from VASP's cells would change by as much against VASP's own.", "DD-RSH-CAM's share of exact exchange comes from the electronic permittivity in r²SCAN, and wasn't made self-consistent. Fitted to the screening in the random-phase approximation on r²SCAN's bands, its inverse range is 1.19 Å⁻¹.", "Spin–orbit coupling closes the host's gap in r²SCAN, or nearly does, and may invert its bands, so that gap's change may understate how far the edges move.", "The search can still miss a lower structure. In 91 settled defects of a random sample, twelve further random starting structures at each charge that they held lowered the least energy at some Fermi level by over 0.1 eV in 11, in r²SCAN's first supercell. The median of those falls was 0.4 eV (17% of the gap), and the largest 1.9 eV. Counting unstable charges too, 27 of 424 states fell by over 0.1 eV. This record's search had one more round than was tested there, and how often that still misses a structure wasn't measured.", "To scale any error here, 0.1 eV is 14% of this crystal's gap in HSE06. The tests and other runs of ours that the methods' notes cite mostly used earlier builds of the programs."], "on r²SCAN+rVV10": ["Aligned by the mean electrostatic potential, HSE06's valence-band top lies 0.12 eV below r²SCAN+rVV10's, and its conduction-band bottom 0.03 eV above r²SCAN+rVV10's, whose gap is 0.57 eV with the supercell's settings. Unless it is said below, a deep level stays put while those edges move, so its depth changes by that edge's shift.", "With r²SCAN+rVV10, VASP also relaxed the states that are stable or nearly so in a larger supercell, of 128 atoms whose images lie 17.4 Å apart, and corrected them likewise. That changed their energies by −0.06 eV at +5, −0.08 eV at +4, +0.07 eV at +3 and +0.33 eV at +2. In that cell they and the perfect crystal were last relaxed with four k-points in place of one, which by itself changed their energies by up to 0.02 eV, except that a state with a trapped or a widely spread carrier kept one, and takes that change from a state without it. The results include those changes, while the structures are the first cell's. Any other charge takes the change of the nearest one that was repeated. Counting from the valence-band top, the first cell alone gave (+5/+3) at 0.65 eV; (+3/+2) not settled; (+2/+1) not settled; (+1/0) not settled.", "The level (+4/+3) isn't given: a further electron may well be held like the one before it, but this method can't show how deeply. It isn't known whether the defect can turn negative. At a charge of +4 the electron has a wide orbital made of the band's own states, so that electron's energy is counted from the conduction-band bottom, and moves with it from r²SCAN to HSE06.", "At a charge of +4, with one unpaired electron and 56% of the atoms' spin on one Ta, it has 4 Se at 2.47 Å. At a charge of +5, it has 4 Se at 2.45 Å.", "From its element at 0 K, whatever else that would form, it costs 0.40 eV less.", "Where Ta has a partly filled d or f shell, its levels are less sure, since r²SCAN misplaces such a shell. At a charge of +5 the correction for the cell's size is 1.0 eV. It takes the charge as a point, and hasn't been tested here at so high a charge, so what rests on that state is less sure than usual.", "These further numbers aren't settled. By r²SCAN+rVV10's own states, at +5, +4, +3 and +2, (+4/+3) lies 0.01 eV inside the conduction band, and (+3/+2) lies 0.30 eV inside the conduction band. A carrier in a wide orbital is counted from its band edge there, and moves with it from r²SCAN to HSE06. The energy of so spread an electron depends on the cell. At its one k-point, the perfect crystal's lowest empty level lies 0.33 eV above the conduction-band bottom.", "Whether a charge more negative than +3 is stable isn't known, since that turns on an energy that this method can't give.", "These numbers aren't settled, and are only for information. With the Fermi level at the valence-band top, the formation energy came out at 1.62 eV or less at a charge of +3, 2.33 eV or less at +2, 3.05 eV or less at +1 and 3.77 eV or less at 0. A bound isn't a run's energy, but that of the next charge with a weakly bound carrier added.", "The chemical potentials rest on energies at 0 K in r²SCAN+rVV10, by our DFT code, of the elements, the host and any competing phases, each relaxed within its symmetry and searched for lower magnetic states in small cells. Those phases were picked from lists of known and predicted crystals by earlier calculations and learned potentials' estimates, so one may have been missed. Unmeasured cells that seem to be only the host with a little of the guest weren't counted."], "on HSE06": ["Our DFT code then relaxed the perfect cell and six of the defect's structures in HSE06, on the same lattice but without dispersion forces. The perfect cell's atoms hardly moved. The valence-band top is the perfect cell's highest level, moved by HSE06's step from its k-point to the true top, and the gap of 0.7 eV is HSE06's by our DFT code.", "At each structure's end our DFT code searched for a lower electronic state, with the net spin free. The atoms were held in that search, so it can miss a state that is lower only once they have moved. For the states that count it found none more than 0.03 eV lower.", "With r²SCAN+rVV10, VASP also relaxed the states that are stable or nearly so in a larger supercell, of 128 atoms whose images lie 17.4 Å apart, and corrected them likewise. That changed their energies by −0.06 eV at +5, −0.08 eV at +4, +0.07 eV at +3 and +0.33 eV at +2. In that cell they and the perfect crystal were last relaxed with four k-points in place of one, which by itself changed their energies by up to 0.02 eV, except that a state with a trapped or a widely spread carrier kept one, and takes that change from a state without it. HSE06 wasn't run in that cell, and its energies at those charges are given the same changes. Any other charge takes the change of the nearest one that was repeated.", "As the Fermi level rises through the gap, the defect's charge seems to go from +5 to +4, then +3, then +2, then +1, then 0. (+5/+4) lies 0.54 eV above the valence-band top and 0.18 eV below the conduction-band bottom. (+4/+3) isn't settled: at a charge of +3, a further electron may well be held like the one before it, but this method can't show by how much. (+3/+2) isn't settled: at a charge of +3, a further electron may well be held like the one before it, but this method can't show by how much. (+2/+1) isn't settled: at a charge of +2, a further electron may well be held like the one before it, but this method can't show by how much. (+1/0) isn't settled: at a charge of +1, a further electron may well be held like the one before it, but this method can't show by how much. It isn't known whether the defect can turn negative.", "Counting from the valence-band top, the study from r²SCAN+rVV10's energies, in the same gap, has (+5/+4) at 0.69 eV; (+4/+3) not settled; (+3/+2) not settled; (+2/+1) not settled; (+1/0) not settled. Not all of that study's levels are settled.", "At a charge of +4, with one unpaired electron and 65% of the atoms' spin on one Ta, it has 4 Se at 2.50 Å. At a charge of +5, it has 4 Se at 2.44 Å.", "The defect's own relaxation in HSE06 gained 0.01 eV at +5, 0.06 eV at +4, 0.02 eV at +3 and 0.02 eV at +2.", "At a charge of +4 the defect can capture a hole from the valence-band top, which frees 0.54 eV. The atoms then move, by 3.2 amu^½ Å in mass-weighted distance, and give 0.12 eV to phonons, so the emission peaks at 0.43 eV. By the forces that set off that motion, the phonons' mean energy is 18 meV, and so the Huang–Rhys factor is 6.4. That makes the band 0.11 eV wide at half its height in the cold, and 0.19 eV at 300 K. The two states' parabolas cross 0.39 eV up, which is the classical barrier to capture without light. Any error in HSE06's gap passes into these energies. Stiff modes rule the phonons' mean energy, so the Huang–Rhys factor is a lower bound. This isn't the light of a transition within Ta's own d or f shells, which wasn't calculated. This hybrid's light, as it's calculated here, wasn't checked against measurement. This capture's relaxation rests on one k-point in the first supercell, and has no usable check on more. ", "Where Ta has a partly filled d or f shell, its levels are less sure, since its starting structures and spins come from semilocal functionals, and a hybrid too can misplace such a shell. At a charge of +5 the correction for the cell's size is 0.6 eV. It takes the charge as a point, and hasn't been tested here at so high a charge, so what rests on that state is less sure than usual.", "These further numbers aren't settled. By HSE06's own states, at +5, +4, +3 and +2, (+4/+3) lies 0.11 eV inside the conduction band, and (+3/+2) lies 0.30 eV inside the conduction band. The energy of so spread an electron depends on the cell. At its one k-point, the perfect crystal's lowest empty level lies 0.36 eV above the conduction-band bottom, and the electron gains up to 0.08 eV by exchange with itself."], "on DD-RSH-CAM": ["Our DFT code then relaxed the perfect cell and six of the defect's structures in DD-RSH-CAM, on the same lattice but without dispersion forces. The perfect cell's atoms hardly moved. The valence-band top is the perfect cell's highest level, moved by DD-RSH-CAM's step from its k-point to the true top, and the gap of 0.5 eV is DD-RSH-CAM's by our DFT code. DD-RSH-CAM's share of exact exchange falls from 100% at short range to 6% at long range, which is the inverse of the crystal's electronic permittivity, and is half way between at 0.4 Å.", "A carrier is widely spread in the hybrid. Such an electron's level is less sure, and for interstitial 3d metals in Si has come out too shallow.", "At each structure's end our DFT code searched for a lower electronic state, with the net spin free. The atoms were held in that search, so it can miss a state that is lower only once they have moved. For the states that count it found none more than 0.03 eV lower.", "With r²SCAN+rVV10, VASP also relaxed the states that are stable or nearly so in a larger supercell, of 128 atoms whose images lie 17.4 Å apart, and corrected them likewise. That changed their energies by −0.06 eV at +5, −0.08 eV at +4, +0.07 eV at +3 and +0.33 eV at +2. In that cell they and the perfect crystal were last relaxed with four k-points in place of one, which by itself changed their energies by up to 0.02 eV, except that a state with a trapped or a widely spread carrier kept one, and takes that change from a state without it. DD-RSH-CAM wasn't run in that cell, and its energies at those charges are given the same changes. Any other charge takes the change of the nearest one that was repeated.", "As the Fermi level rises through the gap, the defect's charge seems to go from +5 to +4, then +3, then +2, then +1, then 0. (+5/+4) lies 0.50 eV above the valence-band top and 0.03 eV below the conduction-band bottom. (+4/+3) isn't settled: at a charge of +3, a further electron may well be held like the one before it, but this method can't show by how much. (+3/+2) isn't settled: at a charge of +3, a further electron may well be held like the one before it, but this method can't show by how much. (+2/+1) isn't settled: at a charge of +2, a further electron may well be held like the one before it, but this method can't show by how much. (+1/0) isn't settled: at a charge of +1, a further electron may well be held like the one before it, but this method can't show by how much. It isn't known whether the defect can turn negative.", "Counting from the valence-band top, the study from r²SCAN+rVV10's energies, in HSE06's gap of 0.7 eV, has (+5/+4) at 0.69 eV; (+4/+3) not settled; (+3/+2) not settled; (+2/+1) not settled; (+1/0) not settled. That puts (+5/+4) 0.03 eV below HSE06's conduction-band bottom. Not all of that study's levels are settled.", "At a charge of +4, with one unpaired electron, it has 4 Se at 2.46 Å. At a charge of +5, it has 4 Se at 2.45 Å.", "The defect's own relaxation in DD-RSH-CAM gained 0.01 eV at +5, 0.01 eV at +4, 0.02 eV at +3 and 0.02 eV at +2. At a charge of +4 a carrier has a wide orbital, which in so small a cell gains up to 0.10 eV too much by exchange with itself, so it may be bound that much less.", "Where Ta has a partly filled d or f shell, its levels are less sure, since its starting structures and spins come from semilocal functionals, and a hybrid too can misplace such a shell. At a charge of +5 the correction for the cell's size is 0.5 eV. It takes the charge as a point, and hasn't been tested here at so high a charge, so what rests on that state is less sure than usual.", "These further numbers aren't settled. By DD-RSH-CAM's own states, at +5, +4, +3 and +2, (+4/+3) lies 0.02 eV inside the conduction band, and (+3/+2) lies 0.31 eV inside the conduction band. The energy of so spread an electron depends on the cell. At its one k-point, the perfect crystal's lowest empty level lies 0.36 eV above the conduction-band bottom, and the electron gains up to 0.10 eV by exchange with itself."]}, "run_times": ["HSE06 single point, with a search for lower states, in our DFT code, 2 runs (54 to 55 atoms): 147 to 208 s each on 8 vCPUs (AMD EPYC, Intel Xeon).", "HSE06 relaxation, with a search for lower states, in our DFT code, 7 runs (54 to 55 atoms): 107 to 1,844 s each on 8 vCPUs (AMD EPYC, Intel Xeon).", "HSE06 band edges of the host in our DFT code (2 atoms): 6 s on 16 vCPUs (AMD EPYC).", "DD-RSH-CAM single point, with a search for lower states, in our DFT code (54 atoms): 393 s on 8 vCPUs (AMD EPYC).", "DD-RSH-CAM relaxation, with a search for lower states, in our DFT code, 7 runs (54 to 55 atoms): 129 to 1,474 s each on 8 vCPUs (AMD EPYC, Intel Xeon).", "DD-RSH-CAM band edges of the host in our DFT code (2 atoms): 6 s on 16 vCPUs (AMD EPYC).", "HSE06 single point of a reference in our DFT code (1 atoms): 13 s on 8 vCPUs (AMD EPYC).", "r²SCAN+rVV10 single point, with a search for lower states, in our DFT code, 3 runs (54 to 55 atoms): 60 to 373 s each on 8 vCPUs (AMD EPYC, Intel Xeon).", "r²SCAN+rVV10 single point of a reference in our DFT code (1 atoms): 7 s on 8 vCPUs (Intel Xeon)."]}